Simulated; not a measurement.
{"formula": "CuPdF5", "space_group": "Immm", "property": "electronic permittivity and Born charges", "method": {"name": "HSE06 perturbation theory, with the ions held, on the structure from r²SCAN, in its magnetic order", "program": "dft", "known_error": "In our tests of HSE06 on 15 magnetic insulators, beside four in which it gave no value or didn't finish, the electronic permittivity was typically 6% from the measured one, and no crystal's mean error was much over 10%, except in two compounds of Eu, whose values were 20 and 51% too high, but no tested crystal had a moment on a 4d or 5d metal."}, "notes": ["The indices and the reflectance, at normal incidence, hold well below the gap and above the vibrations, and the polarisability is by Clausius and Mossotti's relation. A single permittivity is a mean over directions, and the single index and the reflectance follow from the mean electronic permittivity. The principal indices are listed lowest first, and the birefringence is their spread.", "Tensors have x along a and y in the plane of a and b, and a Born tensor is that of the atom at its site's listed position, with a row for each direction of the field. An element's sites are numbered in the structure's order.", "The remaining notes are on the crystal's structure and ground state.", "r²SCAN can choose the wrong magnetic order, or give one to a crystal that really has none."], "caution": "Some of these results are doubtful; see the notes after them.", "structure": {"cell": {"a": 3.61, "b": 6.396, "c": 7.91}, "sites": [["Cu", "2a", 0, 0, 0], ["Pd", "2c", 0.5, 0.5, 0], ["F", "2b", 0, 0.5, 0.5], ["F", "4g", 0, 0.3105, 0], ["F", "4i", 0, 0, 0.2537]], "relaxed_in": "r²SCAN", "starting_structure": "a calculated one from the Alexandria database"}, "values": {"electronic_permittivity": 4.7, "refractive_index": 2.17, "principal_refractive_indices": [1.671, 1.974, 2.721], "birefringence": 1.05, "reflectance_below_the_gap": 0.136, "electronic_polarisability_Å3_per_formula_unit": 12.0, "electronic_permittivity_tensor": [[3.9, 0, 0], [0, 2.79, 0], [0, 0, 7.41]], "born_charges_e": [{"site": "Cu", "mean": 2.34, "tensor": [[2.52, 0, 0], [0, 2.48, 0], [0, 0, 2.01]]}, {"site": "Pd", "mean": 3.27, "tensor": [[4.08, 0, 0], [0, 1.89, 0], [0, 0, 3.83]]}, {"site": "F1", "mean": -1.18, "tensor": [[-2.0, 0, 0], [0, -0.78, 0], [0, 0, -0.76]]}, {"site": "F2", "mean": -1.21, "tensor": [[-1.87, 0, 0], [0, -1.37, 0], [0, 0, -0.38]]}, {"site": "F3", "mean": -1.01, "tensor": [[-0.44, 0, 0], [0, -0.43, 0], [0, 0, -2.16]]}]}, "ground_state": {"method": "r²SCAN", "program": "dft", "energy_above_hull_meV_per_atom": 63, "magnetic_order": "antiferromagnetic"}, "repeats": [{"of": "the electrons' response", "report": ["Electronic permittivity: no result. "]}], "notes_on_the_results": {"notes": ["Where the gap without exact exchange is narrow or closed, as it is here, HSE06's electronic permittivity can be far off.", "The structure's stability wasn't tested in HSE06. In PBEsol+U a vibration at Γ is imaginary, at 49i cm⁻¹.", "The remaining notes are on the crystal's structure and ground state.", "In its magnetic order, a distortion shifts atoms by up to 0.01 Å, which is averaged out in the structure that is given.", "Without a U, the gap in r²SCAN of a compound with moments on an open d shell can be several times too narrow."]}, "run_times": {"this_property": ["HSE06 single point (28 atoms, 24 k-points, spin-polarised): 1.8 min on 16 vCPUs (Intel Xeon).", "HSE06 DFPT permittivity and Born charges with their ground state (28 atoms, 24 k-points, further k-points of its own for the field's response, spin-polarised): 25 min on 32 vCPUs (Intel Xeon).", "Together these used 14 vCPU-hours."]}}